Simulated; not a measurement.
{"formula": "Mo8Fe", "space_group": "I4/mmm", "property": "magnetic moments under pressure", "method": {"name": "r²SCAN, from cells of slightly less and more volume with the shape and atoms relaxed, at 0 K", "program": "dft", "known_error": "In our tests of r²SCAN on three strongly magnetic metals, the net moment's fall with pressure was within 12% of the measured one in two of them, but three times too small in YFe₂, and in 29 crystals whose d ln m/d ln V was 1 or more, another meta-GGA found no magnetic order in half, and typically differed by a factor of two in the rest."}, "notes": ["The remaining notes are on the crystal's structure and ground state.", "r²SCAN puts the magnetic metals Cr, Fe and Co too low in energy beside many of their compounds, so one that has been made can seem unstable, most of all where that element is among its competing phases.", "r²SCAN can give a metal moments that are too large, or that the real one lacks, and can choose the wrong order."], "values": {"log_moment_slope_with_log_volume": 1.95, "hydrostatic_bulk_modulus_GPa": 253}, "structure": {"cell": {"a": 9.352, "c": 3.148}, "sites": [["Mo", "8h", 0.3346, 0.3346, 0], ["Mo", "8i", 0.3304, 0, 0], ["Fe", "2a", 0, 0, 0]], "relaxed_in": "r²SCAN", "starting_structure": "a calculated one from the Alexandria database"}, "ground_state": {"method": "r²SCAN", "program": "dft", "energy_above_hull_meV_per_atom": 71, "magnetic_order": "antiferromagnetic"}, "notes_on_the_results": {"notes": ["With 2% less and more volume (steps of 0.02 in ln V), and the shape and atoms relaxed, in the same magnetic order, the pressure changes by +5.27 and −4.84 GPa, which is a bulk modulus of 253 GPa. Each 1% of volume changes a by 0.34% and c by 0.32%.", "The integral of the spin density's size, which is 0.48 μB per atom, changes by −3.77% when squeezed and by +4.04% when stretched, so d ln m/d ln V is 1.95."]}, "run_times": {"this_property": ["r²SCAN relaxation in a fixed cell, 5 runs (18 atoms, 324 k-points, spin-polarised): from 29 s (1 step) to 61 s (3 steps) on 16 vCPUs (Intel Xeon), summing to 3.9 min."]}}